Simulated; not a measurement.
{"formula": "Sr2NiAsO6", "space_group": "Fm-3m", "property": "orbital make-up of the electronic states", "method": {"name": "r²SCAN+U (U = 2.4 eV on Ni), with Löwdin's projections of the states", "program": "our DFT code", "known_error": "In our tests on eleven compounds of Cr to Ni, VASP's U, which acts on other orbitals than our DFT code's, gave the d states 1 to 9 points more of the valence edge, in one made the lowest empty state another band's, and moved the d states' centre up by up to 0.4 eV and the anion's p down by up to 0.6 in the five where those were compared, while another choice of orbitals often changes a share by 10 to 60% of itself."}, "notes": ["Our DFT code projects the states on free atoms' orbitals, made orthogonal by Löwdin's method, and our own script averages over energy, so counts and shares are approximate.", "A shell's centre is the mean energy of the middle 80% of its filled states, over all its element's atoms, and its marks are the means around their 10% and 90% points. Its count includes its share of the bonds, so a formally empty shell has one too.", "What a shell has below the lowest energy that is counted, as in the 2s bands of N, O and F, is left out, so its count can be short.", "Energies are from the Fermi level, and states are counted down to −12 eV, or −17 for As 4s. A shell may have gaps between its marks, so its centre is a mean and needn't be a level. Weight in a distant band can pull a mark far out, and the centre too.", "The U lowers the filled states of the shell that it acts on and raises the empty ones, so these figures depend on its size.", "Densities of states are of both spins, and are converged to about 5%, except beside narrow peaks and in dips. Those at the Fermi level are averaged over about 0.1 eV, so beside a steep edge they take in its tail.", "The rest of the states lies in shells that aren't named, such as most elements' outer s, or in no orbital, as between the atoms. Most metals' empty p shells aren't projected on, so their neighbours' counts and shares take in part of that weight.", "The empty d shell of Sr is projected on for the shares, and not for the counts.", "The d shell of Sr is wide enough to take in part of the neighbours' states, so its weight at the Fermi level can be too high.", "The remaining notes are on the crystal's structure and ground state.", "r²SCAN+U can choose the wrong magnetic order, or give one to a crystal that really has none."], "caution": "The crystal's structure or ground state is in some doubt; see the notes after the results.", "values": {"filled_shells": {"Ni 3d": {"electrons_per_atom": 8.1, "centre_eV": -2.94, "lower_mark_eV": -5.2, "upper_mark_eV": -0.7}, "As 4s": {"electrons_per_atom": 0.6, "centre_eV": -9.24, "lower_mark_eV": -10.1, "upper_mark_eV": -7.6}, "As 4p": {"electrons_per_atom": 1.1, "centre_eV": -5.54, "lower_mark_eV": -6.5, "upper_mark_eV": -3.2}, "O 2p": {"electrons_per_atom": 5.1, "centre_eV": -2.3, "lower_mark_eV": -5.8, "upper_mark_eV": -0.5}}, "states_at_the_fermi_level_per_eV_per_atom": 0.71, "mean_states_per_eV_per_atom_in_ranges_from_the_fermi_level": {"−1.5 to 0 eV": 0.98, "−0.3 to 0 eV": 0.81, "0 to 0.3 eV": 0.33, "0 to 1.5 eV": 0.067}, "shares_at_the_fermi_level_percent": {"O 2p": 82, "Ni 3d": 15, "Sr 4d": 2, "the rest": 1}, "states_at_the_fermi_level_per_eV_per_atom_of_its_element": {"Sr 4d": 0.082, "Ni 3d": 1.04, "As 4s": 0.0, "As 4p": 0.007, "O 2p": 0.97}}, "structure": {"cell": {"a": 7.735}, "sites": [["Sr", "8c", 0.25, 0.25, 0.25], ["Ni", "4a", 0, 0, 0], ["As", "4b", 0.5, 0.5, 0.5], ["O", "24e", 0.2642, 0, 0]], "relaxed_in": "r²SCAN+U (U = 2.4 eV on Ni)", "starting_structure": "a guess, made by putting other elements into a known structure and scaling its cell"}, "ground_state": {"method": "r²SCAN+U", "program": "our DFT code", "energy_above_hull_meV_per_atom": 164, "magnetic_order": "ferromagnetic"}, "notes_on_the_results": {"notes": ["Within 1.5 eV of the Fermi level the density of states, per eV and atom and averaged over about 0.1 eV, is highest (1.70) at −0.75 eV. It stays above half of that from −1.08 to −0.53 eV. Within 1.5 eV of the Fermi level it is lowest (0.000) at the upper end of that range.", "The remaining notes are on the crystal's structure and ground state.", "The crystal's relaxation began in space group I4/m with 10 atoms in the primitive cell, and ended within 0.03 Å of the higher symmetry of space group Fm-3m.", "The Ni ions lie on a symmetry axis and, by a rough count from the net moment, may have their d level partly filled. Uniform strains that split it led to no clearly lower state, but no run started from a Jahn–Teller distortion that alternates from ion to ion. So r²SCAN+U could have missed a gap that needs such a distortion, or an order of the orbitals or charges.", "The electrons with a U may settle in several states, and this is the lowest that a search found in this cell.", "The crystal comes out as a metal with its U, which suits insulators: a U favours moments, and an order of charges or orbitals that would open a gap can be missed."]}, "run_times": {"this_property": ["Our DFT code, r²SCAN+U single point with density of states, 2 runs (10 atoms, 9×9×9 k-mesh, 17×17×17 k-mesh for the density of states, spin-polarised): 59 to 62 s each on 16 vCPUs (AMD EPYC).", "Of these, the runs added for the analysis of the shells (methods run: r²SCAN+U) used 17 vCPU-minutes.", "Of these, the runs added for the analysis of the Fermi level (methods run: r²SCAN+U) used 16 vCPU-minutes.", "A calculation may also rest on runs that weren't added for it."]}}